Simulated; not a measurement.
{"formula": "CdO", "space_group": "P6_3mc", "property": "electric field gradients and quadrupole couplings", "method": {"name": "r²SCAN", "program": "dft", "known_error": "In our tests on 74 crystals, 83 quadrupole couplings of various elements lay typically 10% from the measured ones, and within 25% four times in five, though small ones can be far off."}, "notes": ["The gradients are for atoms at rest. Vzz is the tensor's principal value of largest size. A coupling is the size of eQVzz/h, for the isotope's tabulated quadrupole moment Q (Stone, IAEA, INDC(NDS)-0833, 2021).", "The remaining notes are on the crystal's structure and ground state.", "The gap of an oxide of Zn, Cd, In or tetravalent Sn in r²SCAN is often half the real one."], "caution": "The crystal's structure or ground state is in some doubt; see the notes after the results.", "values": {"sites": {"Cd": {"Vzz_1e21_V_per_m2": 3.07, "asymmetry": 0.0}, "O": {"Vzz_1e21_V_per_m2": -1.07, "asymmetry": 0.0, "Vzz_axis": "along c (towards a neighbouring Cd)", "isotope": "17O", "quadrupole_coupling_size_MHz": 0.662, "highest_NQR_line_MHz": 0.199}}}, "structure": {"cell": {"a": 3.652, "c": 5.626}, "sites": [["Cd", "2b", "1/3", "2/3", 0], ["O", "2b", "1/3", "2/3", 0.3947]], "relaxed_in": "r²SCAN", "starting_structure": "a calculated one from the Open Quantum Materials Database"}, "ground_state": {"method": "r²SCAN", "program": "dft", "energy_above_hull_meV_per_atom": 78, "magnetic_order": "none"}, "notes_on_the_results": {"notes": ["By Löwdin's projections, O's p orbital along the axis of Vzz holds 1.79 electrons, and the two across it 1.77 each on average. These counts move charge from anions to cations, so they compare only between sites with like neighbours, and to about 0.03 electron. In our tests an imbalance of under 0.2 electron followed the gradient poorly.", "The remaining notes are on the crystal's structure and ground state.", "The crystal's relaxation began in space group Cmc2_1 with 4 atoms in the primitive cell, and ended within 0.03 Å of the higher symmetry of space group P6_3mc.", "Started from a learned potential's guess instead, DFT relaxes the crystal into another form, with space group P6_3/mmc and 15.32 Å³ per atom, which is 30 meV per atom lower.", "The crystal lies 78 meV per atom above another structure of this formula, a measured one (COD 9006671) in space group Fm-3m."]}, "run_times": {"this_property": ["r²SCAN single point with electric field gradients (4 atoms, 600 k-points): 8 s on 4 vCPUs (AMD EPYC).", "r²SCAN single point (4 atoms, 600 k-points): 8 s on 4 vCPUs (AMD EPYC).", "Together these used 64 vCPU-seconds."]}}